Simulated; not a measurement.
{"formula": "RuRh2Pt6", "space_group": "C2/m", "property": "orbital make-up of the electronic states", "method": {"name": "r²SCAN, with Löwdin's projections of the states", "program": "our DFT code", "known_error": "In our tests on 61 crystals, our DFT code and VASP agreed within 0.05 eV on a centre and 1 point on a share nine times in ten, but another choice of orbitals often changes a share by 10 to 60% of itself, and typically moves a centre by 0.1 eV, or by 0.3 for an early metal's d and 0.7 for a metal's p."}, "notes": ["Our DFT code projects the states on free atoms' orbitals, made orthogonal by Löwdin's method, and our own script averages over energy, so counts and shares are approximate.", "A shell's centre is the mean energy of the middle 80% of its filled states, over all its element's atoms, and its marks are the means around their 10% and 90% points. Its count includes its share of the bonds, so a formally empty shell has one too.", "Energies are from the Fermi level, and states are counted down to −12 eV. A shell may have gaps between its marks, so its centre is a mean and needn't be a level. Weight in a distant band can pull a mark far out, and the centre too.", "Densities of states are of both spins, and are converged to about 5%, except beside narrow peaks and in dips. Those at the Fermi level are averaged over about 0.1 eV, so beside a steep edge they take in its tail.", "The rest of the states lies in shells that aren't named, such as most elements' outer s, or in no orbital, as between the atoms. Most metals' empty p shells aren't projected on, so their neighbours' counts and shares take in part of that weight.", "These states are calculated without spin–orbit coupling, which would split Pt 5d.", "The remaining notes are on the crystal's structure and ground state.", "The magnetic orders were compared without spin–orbit coupling, which is strong on Ru, and can change which is lowest.", "r²SCAN can give a metal moments that are too large, or that the real one lacks, and can choose the wrong order."], "structure": {"cell": {"a": 8.72, "b": 3.895, "c": 8.259, "beta": 108.53}, "sites": [["Ru", "2a", 0, 0, 0], ["Rh", "4i", 0.3341, 0, 0.4471], ["Pt", "4i", 0.001, 0, 0.3341], ["Pt", "4i", 0.3336, 0, 0.1103], ["Pt", "4i", 0.3343, 0, 0.7767]], "relaxed_in": "r²SCAN", "starting_structure": "a calculated one from the Alexandria database"}, "values": {"filled_shells": {"Ru 4d": {"electrons_per_atom": 7.1, "centre_eV": -3.01, "lower_mark_eV": -6.3, "upper_mark_eV": -0.5}, "Rh 4d": {"electrons_per_atom": 8.2, "centre_eV": -2.81, "lower_mark_eV": -5.7, "upper_mark_eV": -0.5}, "Pt 5d": {"electrons_per_atom": 8.9, "centre_eV": -3.77, "lower_mark_eV": -6.3, "upper_mark_eV": -0.9}}, "states_at_the_fermi_level_per_eV_per_atom": 1.45, "mean_states_per_eV_per_atom_in_ranges_from_the_fermi_level": {"−1.5 to 0 eV": 1.17, "−0.3 to 0 eV": 1.32, "0 to 0.3 eV": 1.52, "0 to 1.5 eV": 0.81}, "shares_at_the_fermi_level_percent": {"Pt 5d": 52, "Rh 4d": 31, "Ru 4d": 14, "the rest": 4}, "states_at_the_fermi_level_per_eV_per_atom_of_its_element": {"Ru 4d": 1.78, "Rh 4d": 2.0, "Pt 5d": 1.12}}, "ground_state": {"method": "r²SCAN", "program": "our DFT code", "energy_above_hull_meV_per_atom": 24, "magnetic_order": "antiferromagnetic"}, "notes_on_the_results": {"notes": ["Within 1.5 eV of the Fermi level the density of states, per eV and atom and averaged over about 0.1 eV, is highest (1.53) at +0.15 eV. Within 1.5 eV of the Fermi level it is lowest (0.23) at the upper end of that range.", "The remaining notes are on the crystal's structure and ground state.", "Spin–orbit coupling takes the ground state's largest spin moment from 1.14 to 0.68 μB."]}, "run_times": {"this_property": ["Our DFT code, r²SCAN single point with density of states (18 atoms, 225 k-points, 1,224-point k-mesh for the density of states, spin-polarised): 3.9 min on 16 vCPUs (AMD EPYC)."]}}